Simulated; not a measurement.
{"formula": "Nd3Se4", "space_group": "I-43d", "property": "relaxed structure and formation energy", "method": {"name": "r²SCAN+rVV10", "program": "our DFT code", "known_error": "On compounds with a large volume per atom in our tests, it missed measured formation enthalpies by 0.06 eV per atom and volumes by 1.7% on average. Its competing phases and elements may have used one too. Put on one zero, their energies agreed within 0.13 meV per atom in nine of ten, but about one magnetic run in fifty ended in another state."}, "notes": ["A learned potential took the relaxation's first steps, and DFT finished it. No distortion of lower symmetry was looked for, except any that an order of spins or orbitals brings, so the crystal may be unstable against one.", "The hull is built from a list of measured and predicted phases of these elements, in the same method. Most of those were relaxed by a learned potential and then loosely by DFT, which in a few left the potential's cell as it was.", "The states at the Fermi level are averaged over about 0.1 eV.", "The formation energy is relative to double hcp Nd and trigonal Se.", "Nd is calculated as trivalent, with its 4f electrons held in the core, so their moment and levels are left out. Its PAW file is pslibrary's, regenerated with an added f projector that was set by agreement with VASP.", "Holding 4f in the core leaves false steps in formation energy from one lanthanide to the next. The energy above the hull mostly cancels these steps. A frozen 4f shell overstates the lanthanides' contraction."], "structure": {"cell": {"a": 8.892}, "sites": [["Nd", "12a", 0.375, 0, 0.25], ["Se", "16c", 0.0743, 0.0743, 0.0743]], "relaxed_in": "r²SCAN+rVV10", "before_relaxation": {"source": "a calculated one from the Materials Project", "space_group": "I-43d", "cell": {"a": 8.94}, "sites": [["Nd", "12a", 0.375, 0, 0.25], ["Se", "16c", 0.0741, 0.0741, 0.0741]]}}, "values": {"formation_energy_eV_per_atom": -2.177, "energy_above_hull_meV_per_atom": 29, "band_gap_eV": 0.0, "states_at_fermi_level_per_eV_per_atom": 0.7, "unenhanced_sommerfeld_coefficient_mJ_per_K2_per_mol_of_atoms": 1.64, "density_g_per_cm3": 7.07, "volume_Å3_per_atom": 25.11, "magnetic_order_without_4f_moments": "none", "dimensions_of_bonding": 3, "is_polar": false, "nearest_neighbours_Å": {"Nd–Se": 2.99}, "neighbours": {"Nd": "8 Se (4 at 2.99 and 4 at 3.17 Å)", "Se": "6 Nd (3 at 2.99 and 3 at 3.17 Å)"}, "lowest_mixture_of_other_formulas": [{"formula": "Nd5Se6", "space_group": "C2/m", "share_of_atoms": 0.524, "formation_energy_eV_per_atom": -2.185, "structure_is_from": "Alexandria"}, {"formula": "Nd2Se3", "space_group": "Pnma", "share_of_atoms": 0.476, "formation_energy_eV_per_atom": -2.229, "structure_is_by_analogy": true}], "energy_above_that_mixture_meV_per_atom": 29}, "notes_on_the_results": {"notes": ["Through its 8 Se, Nd shares faces with 8 Nd, edges with 4 Nd, and corners with 8 Nd.", "An estimate puts this formula's other structure higher. It rests on a stored DFT result in VASP's r²SCAN, shifted by a fit to the scale of our DFT code's r²SCAN+rVV10. Only the shift depends on a structure that a learned potential relaxed. The nearest is in space group C2/m, and is estimated to lie about 35 meV per atom higher.", "The relaxed crystal is itself among the listed phases, one from the Materials Project, and the Materials Project or the COD lists a sample in its space group.", "No lower state came from starting with parallel or opposed spins."]}, "run_times": {"relaxation_and_ground_state": ["Our DFT code, r²SCAN+rVV10 single point, 8 runs (14 atoms): from 13 s (5×5×5 k-mesh, light settings) to 26 s (7×7×7 k-mesh) on 4 vCPUs (AMD EPYC), summing to 2.6 min.", "Our DFT code, r²SCAN+rVV10 single point, 4 runs (spin-polarised, light settings): from 15 s (14 atoms, 5×5×5 k-mesh) to 46 s (28 atoms, 64 k-points) on 16 vCPUs (AMD EPYC), summing to 1.8 min.", "Our DFT code, r²SCAN+rVV10 relaxation (14 atoms, 5×5×5 k-mesh, 5 steps): 11 s on 16 vCPUs (AMD EPYC).", "Our DFT code, r²SCAN+rVV10 single point with band energies (14 atoms, 5×5×5 k-mesh, bands at 47 k-points): 14 s on 16 vCPUs (AMD EPYC).", "Together these used 46 vCPU-minutes."]}}